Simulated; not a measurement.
{"formula": "Ba2SiSe4", "space_group": "P2_1/m", "property": "point defect", "of": {"defect": "Se vacancy", "site": ["Se", "4f", 0.0112, 0.5052, 0.277]}, "method": {"name": "r²SCAN+rVV10 supercell at one k-point, searched from several starting structures in PBEsol, corrected for its size, and set against HSE06's band edges", "program": "VASP 6.6.1, with our DFT code for the band edges and the permittivity, and pydefect 0.10.1 for the correction", "known_error": "Seven anion vacancies' levels were 0.6 eV from measured ones on average; formation energies were 0.5 eV off for Schottky and Frenkel pairs, nearly all in halides, and a like calculation of neutral oxygen vacancies was 0.8 eV off."}, "notes": ["The remaining notes are on the crystal's structure and ground state.", "The gap in r²SCAN+rVV10 is typically 20 to 30% too narrow, by our tests."], "caution": "Some of these results are doubtful; see the notes after them.", "values": {"host_band_gap_eV": 3.25, "stable_charges": [2, 1, 0], "further_charges_may_be_stable": true, "transition_levels": [{"charges": "+2/+1", "above_valence_band_eV": 0.86, "below_conduction_band_eV": 2.39}, {"charges": "+1/0", "above_valence_band_eV": 1.04, "below_conduction_band_eV": 2.21}], "formation_energy_with_fermi_level_at_valence_band_top_eV": {"+2": -0.6, "+1": 0.26, "0": 1.3}, "formation_energy_with_fermi_level_in_mid_gap_eV": 1.3, "growth_for_these_energies": {"favours_the_defect": "most", "chemical_potentials_from_elements_at_0_K_eV": {"Se": -1.22}, "in_equilibrium_with": ["elemental Si", "solid BaSe from the Materials Project"]}, "opposite_growth": {"chemical_potentials_from_elements_at_0_K_eV": {"Se": 0.0}, "in_equilibrium_with": ["elemental Se"], "adds_to_formation_energy_eV": 1.22}, "unpaired_electrons": {"+2": 0, "+1": 1, "0": 0}, "capture_of_a_carrier": {"charge_before": 1, "captures": "electron", "zero_phonon_line_eV": 2.21, "relaxation_energy_eV": 0.95, "mean_phonon_energy_meV": 29, "huang_rhys_factor": 32.4, "classical_barrier_to_nonradiative_capture_eV": 0.42, "emission_peak_if_radiative_eV": 1.27, "emission_width_at_300_K_eV": 0.55}}, "structure": {"cell": {"a": 6.878, "b": 7.03, "c": 9.194, "beta": 109.24}, "sites": [["Ba", "2e", 0.2088, 0.25, 0.0415], ["Ba", "2e", 0.2956, 0.25, 0.5813], ["Si", "2e", 0.8007, 0.25, 0.2148], ["Se", "2e", 0.589, 0.25, 0.3595], ["Se", "2e", 0.6444, 0.25, 0.9534], ["Se", "4f", 0.0112, 0.5052, 0.277]], "relaxed_in": "r²SCAN+rVV10", "starting_structure": "a calculated one from the Materials Project"}, "ground_state": {"method": "r²SCAN+rVV10", "program": "our DFT code", "energy_above_hull_meV_per_atom": 0, "magnetic_order": "none"}, "notes_on_the_results": {"notes": ["Charges from +2 to 0 were calculated, in a supercell of 56 atoms whose images lie 11.8 Å apart. There, at one mean-value k-point, away from Γ, VASP relaxed seven defect structures with PBEsol, and then, with r²SCAN+rVV10, the best at each charge that the defect held. A relaxation stops, often at its first step in the second functional, once it is predicted to gain under 4 meV more in the first or 8 meV in the second, and that gain is counted. One that runs out of steps may have up to 50 meV left. The size correction (after Kumagai and Oba) uses a static permittivity of 10.3 to 18.2 by axis. Of three sites it is on the one that is lowest at a charge of +2, by 0.25 and 0.47 eV in PBEsol. Its other charges were started only there, and on another site its levels may differ.", "Aligned by the mean electrostatic potential, HSE06's valence-band top lies 0.31 eV below r²SCAN+rVV10's, and its conduction-band bottom 0.18 eV above r²SCAN+rVV10's, whose gap is 2.76 eV with the supercell's settings. Unless it is said below, a deep level stays put while those edges move, so its depth changes by that edge's shift.", "At a charge of +2, its nearest Si (at first 2.26 Å away) moves about 0.5 Å outwards. At a charge of +1, with one unpaired electron and 90% of the atoms' spin on one Si and three Se, its nearest Si (at first 2.26 Å away) moves about 0.05 Å inwards. At a charge of 0, its nearest Si (at first 2.26 Å away) moves about 0.4 Å inwards.", "At a charge of +1 the defect can capture an electron from the conduction-band bottom, which frees 2.21 eV. The atoms then move, by 4.7 amu^½ Å in mass-weighted distance, and give 0.95 eV to phonons, so the emission peaks at 1.27 eV. Of that relaxation, 0.20 eV is the correction for the cell's size, mostly for the ions' polarisation beyond it. The motion and its forces are only those within the cell. By the forces that set off that motion, the phonons' mean energy is 29 meV, and so the Huang–Rhys factor is 32. That makes the band 0.39 eV wide at half its height in the cold, and 0.55 eV at 300 K. The two states' parabolas cross 0.42 eV up, which is the classical barrier to capture without light. Any error in HSE06's gap passes into these energies. Stiff modes rule the phonons' mean energy, so the Huang–Rhys factor is a lower bound. The electron is taken from its band's edge, though by this method it first traps itself in this crystal, by 0.41 eV, which would lower the zero-phonon line by as much. In our tests in GaN, this method's emission peaks were 0.15 to 0.9 eV too low.", "No run was made at a negative charge, since the search stops where PBEsol shows no level of the defect's own for more electrons, so such a state isn't ruled out.", "With the Fermi level at the conduction-band bottom, Si on Se's site and a distant vacancy of Si together cost 2.5 eV less, so there this vacancy may turn into such a pair.", "With the Fermi level less than 0.30 eV above the valence-band top its energy is below zero, so it would form until it had pushed the Fermi level back.", "The charge +1 is stable by only 0.09 eV, which is within this method's error, so it may not be stable at all. HSE06 often makes so wide a gap too narrow, by a few tenths of an eV or, in the widest, by over 2 eV, so levels may lie further from one edge or both than is given, and one just inside the true gap may be missed. The edges' error also passes into the formation energies of charged states, and of those with a shallow or localised carrier.", "The remaining notes are on the crystal's structure and ground state.", "Learned potentials relaxed some other structures of this formula and put them higher, and DFT didn't calculate them, so one may still be lower."]}, "run_times": {"this_property": ["Our DFT code, r²SCAN single point, 2 runs (14 atoms): 5 s (24 k-points) and 21 s (96 k-points) on 4 vCPUs.", "Our DFT code, r²SCAN single point with band energies, 4 runs (14 atoms): from 14 s (24 k-points, bands at 11 k-points) to 31 s (24 k-points, bands at 75 k-points) on 4 vCPUs, summing to 90 s.", "Our DFT code, HSE06 single point with band energies (14 atoms, 24 k-points, bands at 1 k-point): 2.8 min on 16 vCPUs (AMD EPYC).", "Our DFT code, r²SCAN DFPT Γ-point phonons, permittivity and Born charges with their ground state (14 atoms, 36 k-points, 96-point k-mesh for the density and further k-points of its own for the field's response): 2.9 min on 16 vCPUs (AMD EPYC).", "pydefect, finite-size charge corrections, 9 runs: 2 to 3 s each on 4 vCPUs, summing to 20 s.", "Its runs, timed or not, include those on the perfect crystal, and any on an element, but not those behind its hull of competing phases."]}}